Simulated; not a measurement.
{"formula": "BaSr2F6", "space_group": "I4/mmm", "property": "point defect", "of": {"defect": "Sr on Ba's site"}, "method": {"name": "r²SCAN supercell at one k-point, searched from several starting structures in PBEsol, corrected for its size, and set against HSE06's band edges", "program": "VASP 6.6.1, with our DFT code for the band edges and the permittivity, and pydefect 0.10.1 for the correction"}, "notes": ["An electron that might trap itself beside it wasn't sought. Only the nearest neighbours are listed, so longer bonds may be left out.", "The remaining notes are on the crystal's structure and ground state.", "The gap of a halide in r²SCAN is typically 25 to 35% too narrow, by our tests."], "caution": "Some of these results are doubtful; see the notes after them.", "structure": {"cell": {"a": 4.177, "c": 17.895}, "sites": [["Ba", "2a", 0, 0, 0], ["Sr", "4e", 0, 0, 0.3295], ["F", "4d", 0, 0.5, 0.25], ["F", "8g", 0, 0.5, 0.0904]], "relaxed_in": "r²SCAN", "starting_structure": "a calculated one from the Alexandria database"}, "values": {"stable_charges": null, "transition_levels": null, "formation_energy_with_fermi_level_at_valence_band_top_eV": null, "formation_energy_with_fermi_level_in_mid_gap_eV": null}, "ground_state": {"method": "r²SCAN", "program": "our DFT code", "energy_above_hull_meV_per_atom": 14, "magnetic_order": "none"}, "notes_on_the_results": {"notes": ["Charges from +2 to −2 were calculated, in a supercell of 81 atoms whose images lie 12.5 Å apart. There, at one mean-value k-point, away from Γ, VASP relaxed 14 defect structures with PBEsol, and then, with r²SCAN, the best at each charge that the defect held. A relaxation stops, often at its first step in the second functional, once it is predicted to gain under 4 meV more in the first or 8 meV in the second, and that gain is counted. One that runs out of steps may have up to 50 meV left. The size correction (after Kumagai and Oba) uses a static permittivity of 7.1.", "The band edges are HSE06's, by our DFT code, 8.7 eV apart. Aligned by the mean electrostatic potential, HSE06's valence-band top lies 1.03 eV below r²SCAN's, and its conduction-band bottom 0.41 eV above r²SCAN's, whose gap is 7.23 eV with the supercell's settings. Unless it is said below, a deep level stays put while those edges move, so its depth changes by that edge's shift.", "The defect's levels aren't settled, since at a charge of +2 a run didn't finish or didn't settle.", "The study goes on without counting those runs of the defect, so none of the numbers below is settled. That leaves no calculated state at a charge of +2, though one there may be stable. It may lie far lower, so any formation energy below may be far too high, and any charge beyond those that were calculated is a guess. As the Fermi level rises through the gap, the defect's charge goes from +1 to 0, then −1. (+1/0) lies 1.91 eV above the valence-band top and 6.75 eV below the conduction-band bottom: its hole traps itself on a pair of F that were 2.84 Å apart. That comes from the closed shell's own orbital, counted from the band edge, which avoids the self-interaction that spreads such a carrier. This level moves with that edge, so HSE06's shift is no part of its depth. This study doesn't try the perfect crystal, which may trap a hole as deeply by itself. (0/−1) lies 8.37 eV above the valence-band top and 0.29 eV below the conduction-band bottom.", "At a charge of 0, it has 8 F at 2.54 Å, where Ba had 8 F at 2.64 Å. At a charge of −1, with one unpaired electron and 62% of the atoms' spin on four Ba, it has 8 F at 2.54 Å, where Ba had 8 F at 2.64 Å. At a charge of +1 the defect has the trapped hole. It is shared by two F, which close from 2.84 to 1.99 Å and hold 48% of its orbital each.", "Formation energy, not settled: −0.20 eV with the Fermi level in mid-gap (−2.11 eV at the valence-band top and −0.50 eV at the conduction-band bottom), under the conditions of growth that favour the defect most, with chemical potentials, counted from the elements at 0 K, of −0.17 eV for Sr and 0.00 eV for Ba, in equilibrium with solid BaF₂ from the Materials Project and solid SrF₂ from the Materials Project. Where the energy is below zero, the defect would form until it had moved the Fermi level. These energies put the crystal 14 meV per atom above its competing phases of other formulas, which is within the functional's error, so it is taken as level with them, which narrows the chemical potentials' range or fixes them.", "At a charge of +1 the defect can capture an electron from the conduction-band bottom, which frees 6.75 eV. Its luminescence isn't settled, since its levels aren't, so these numbers are only for information. The atoms then move, by 4.8 amu^½ Å in mass-weighted distance, and give 2.73 eV to phonons, so the emission peaks at 4.02 eV. Of that relaxation, 0.54 eV is the correction for the cell's size, mostly for the ions' polarisation beyond it. The motion and its forces are only those within the cell. By the forces that set off that motion, the phonons' mean energy is 50 meV, and so the Huang–Rhys factor is 55. That makes the band 0.87 eV wide at half its height in the cold, and 1.01 eV at 300 K. The two states' parabolas cross 1.5 eV up, which is the classical barrier to capture without light. Any error in HSE06's gap passes into these energies.", "At a charge of +2 at least one starting structure didn't settle, or rearranged the whole cell, and is left out."], "on_the_method": {"known_error": "This sort of defect wasn't checked systematically, but donors' levels deeper than 0.1 eV were 0.4 eV from measured ones on average, and anion vacancies' 0.6 eV; formation energies were 0.5 eV off for Schottky and Frenkel pairs, nearly all in halides, and a like calculation of neutral oxygen vacancies was 0.8 eV off."}}, "run_times": {"this_property": ["Our DFT code, r²SCAN single point (9 atoms, 64 k-points): 6 s on 4 vCPUs (AMD EPYC).", "Our DFT code, HSE06 single point with band energies (9 atoms, 75 k-points, bands at 4 k-points): 39 s on 16 vCPUs (AMD EPYC).", "Our DFT code, r²SCAN single point with band energies (9 atoms, 147 k-points, bands at 4 k-points): 7 s on 4 vCPUs (AMD EPYC).", "Our DFT code, r²SCAN DFPT Γ-point phonons, permittivity and Born charges with their ground state (9 atoms, 64 k-points, further k-points of its own for the field's response): 15 s on 16 vCPUs (AMD EPYC).", "pydefect, finite-size charge corrections, 14 runs: 2 to 3 s each on 4 vCPUs, summing to 33 s.", "Its runs, timed or not, include those on the perfect crystal, and any on an element, but not those behind its hull of competing phases."]}}